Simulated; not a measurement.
{"formula": "MgHfN2", "space_group": "I4_1/amd", "property": "surface energy and band edges", "of": {"face": "(1 0 1)", "termination": "MgN, with HfN at 0.99 Å beneath it as cut"}, "method": {"name": "r²SCAN on a slab, with HSE06 for the band edges that are marked so", "program": "dft", "known_error": "In our tests on ten faces, ionisation energies were on average 0.4 eV off in HSE06 and 0.8 in r²SCAN, and up to 1.1 and 1.7 too low (MgO), and seven faces' affinities 0.3 and 0.4 eV off on average, and up to 0.9 and 1.2; the surface energy is untested."}, "notes": ["The cut breaks 17.8 Mg–N (2.21 to 2.38 Å) and 8.9 Hf–N (2.21 Å) bonds per nm², for the two new faces together.", "The slab is bare and stoichiometric. A learned potential (PET-OMat) chose its cut and starting positions, from which r²SCAN relaxed it, with its middle held. A reconstruction may have been missed.", "The values leave out spin–orbit coupling.", "The remaining notes are on the crystal's structure and ground state.", "The gap in r²SCAN is typically 20 to 30% too narrow, by our tests."], "structure": {"origin_choice": 2, "cell": {"a": 4.418, "c": 9.142}, "sites": [["Mg", "4a", 0, 0.75, 0.125], ["Hf", "4b", 0, 0.25, 0.375], ["N", "8e", 0, 0.25, 0.1353]], "relaxed_in": "r²SCAN", "starting_structure": "a calculated one from the Open Quantum Materials Database", "slab": {"atoms": 40, "thickness_A": 19.9, "surface_cell": {"a": 4.42, "b": 5.54, "gamma": 113.5}}}, "values": {"surface_energy_J_per_m2": 1.73, "ionisation_energy_eV": 4.21, "electron_affinity_eV": 3.02, "ionisation_energy_hse06_eV": 4.62, "electron_affinity_hse06_eV": 2.84, "gap_at_face_eV": 1.19, "tensile_surface_stress_averaged_over_directions_N_per_m": -0.5, "outer_atoms_move_out_from_slab_middle_A": {"N": -0.09, "Mg": -0.15}}, "ground_state": {"method": "r²SCAN", "program": "dft", "energy_above_hull_meV_per_atom": 0, "magnetic_order": "none"}, "run_times": {"this_property": ["The learned potential PET-OMat, first guess at the structure, which DFT may not use (8 atoms): 11 s on 4 vCPUs (AMD EPYC).", "The learned potential PET-OMat, screening and relaxations of candidate slabs, 3 runs (at most 128 atoms): from 39 s (1 face) to 2.4 min (12 faces) on 16 vCPUs (AMD EPYC), summing to 3.8 min.", "r²SCAN relaxation in a fixed cell, 2 runs (cell with vacuum, 4 steps): 16 s (24 atoms, 16 k-points) and 35 s (40 atoms, 8 k-points) on 4 vCPUs (AMD EPYC).", "r²SCAN relaxation in a fixed cell, 4 runs (cell with vacuum): from 12 s (24 atoms, 16 k-points, 5 steps) to 24 s (64 atoms, 8 k-points, 5 steps) on 16 vCPUs (AMD EPYC), summing to 70 s.", "r²SCAN single point, 10 runs: from 5 s (8 atoms, 150 k-points) to 57 s (40 atoms, 6 k-points, cell with vacuum) on 4 vCPUs, summing to 3.6 min.", "r²SCAN single point, 2 runs (cell with vacuum): 15 s (40 atoms, 25 k-points) and 19 s (64 atoms, 15 k-points) on 16 vCPUs (AMD EPYC).", "r²SCAN single point with band energies, 3 runs (cell with vacuum): from 29 s (40 atoms, 25 k-points, bands at 39 k-points) to 53 s (64 atoms, 15 k-points, bands at 21 k-points) on 16 vCPUs (AMD EPYC), summing to 2.0 min.", "r²SCAN single point with band energies, 2 runs (8 atoms, bands at 1 k-point): 6 s (6×6×6 k-mesh) and 6 s (75 k-points) on 4 vCPUs (AMD EPYC).", "HSE06 single point (8 atoms, 6×6×6 k-mesh): 12 s on 16 vCPUs (Intel Xeon Platinum 8488C).", "HSE06 single point, 3 runs (cell with vacuum): from 65 s (24 atoms, 9 k-points) to 4.5 min (40 atoms, 6 k-points) on 16 vCPUs (AMD EPYC), summing to 7.1 min.", "Together these used 4.3 vCPU-hours.", "These runs were for 3 cuts of its faces together."]}}